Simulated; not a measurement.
{"formula": "C20H36N6NiS2", "space_group": "P-1", "property": "refractive index and optical absorption", "method": {"name": "r²SCAN+rVV10 by independent particles, moved to HSE06's gap, without excitons, local fields, phonons or spin–orbit coupling", "program": "dft", "known_error": "In our tests on three crystals of molecules or rare-gas atoms the refractive index was 6 to 9% too high, partly because their relaxed cells are denser than the measured ones."}, "notes": ["The onsets rest on HSE06's gap, which is too narrow in such crystals, and leave out excitons, which lower a real edge and so take back much of that error, or reverse it. In our two tests, that gap lay 0.3 and 0.4 eV above the measured edge of absorption.", "Coordinates of k are in the reciprocal axes of the conventional cell.", "The remaining notes are on the crystal's structure and ground state.", "In a crystal of molecules, the gap in r²SCAN+rVV10 was typically 35 to 45% narrower than by G₀W₀ in our tests."], "values": {"refractive_index_at_long_wavelengths": 1.74, "electronic_permittivity": 3.01, "refractive_index_at_589_nm": 1.77, "refractive_index_at_589_nm_by_polarisation": {"at 51° from b": 1.64, "at 44° from b": 1.72, "at 31° from c": 1.93}, "birefringence_at_long_wavelengths": 0.259, "birefringence_at_589_nm": 0.289, "abbe_number": 31, "onset_of_direct_absorption_at_1_per_μm_eV": 3.73, "onset_above_band_gap_eV": 0.0, "onset_of_direct_absorption_at_10_per_μm_eV": 4.53, "direct_absorption_at_589_nm_per_μm": 0, "efficiency_of_an_ideal_solar_cell_0.5_μm_thick_by_direct_absorption_percent": 0.4}, "structure": {"cell": {"a": 7.205, "b": 7.875, "c": 10.198, "alpha": 70.18, "beta": 86.53, "gamma": 89.63}, "sites": [["N", "2i", 0.0057, 0.979, 0.1939], ["N", "2i", 0.2235, 0.8705, 0.0011], ["N", "2i", 0.2599, 0.251, 0.2202], ["H", "2i", 0.0187, 0.3573, 0.8178], ["H", "2i", 0.0585, 0.1981, 0.5141], ["H", "2i", 0.0303, 0.6501, 0.8922], ["H", "2i", 0.0712, 0.5249, 0.3452], ["H", "2i", 0.0911, 0.0849, 0.1938], ["H", "2i", 0.1475, 0.3725, 0.6597], ["H", "2i", 0.1447, 0.9438, 0.44], ["H", "2i", 0.1652, 0.7069, 0.5035], ["H", "2i", 0.1782, 0.9532, 0.6603], ["H", "2i", 0.2244, 0.6205, 0.7875], ["H", "2i", 0.232, 0.5443, 0.9721], ["H", "2i", 0.2671, 0.1097, 0.7304], ["H", "2i", 0.3626, 0.9369, 0.2484], ["H", "2i", 0.3615, 0.7003, 0.3154], ["H", "2i", 0.4135, 0.8333, 0.8459], ["H", "2i", 0.3961, 0.2863, 0.8359], ["H", "2i", 0.4167, 0.2425, 0.0177], ["H", "2i", 0.4741, 0.5672, 0.1089], ["Ni", "1a", 0, 0, 0], ["C", "2i", 0.0083, 0.3573, 0.7115], ["C", "2i", 0.0833, 0.8177, 0.4394], ["C", "2i", 0.0903, 0.8123, 0.2907], ["C", "2i", 0.1819, 0.6507, 0.8818], ["C", "2i", 0.1829, 0.9871, 0.7553], ["C", "2i", 0.2638, 0.834, 0.8688], ["C", "2i", 0.2945, 0.8157, 0.2419], ["C", "2i", 0.3357, 0.8068, 0.0997], ["C", "2i", 0.3357, 0.2819, 0.3095], ["C", "2i", 0.4896, 0.29, 0.9149], ["S", "2i", 0.4409, 0.3277, 0.4303]], "relaxed_in": "r²SCAN+rVV10", "starting_structure": "a measured one from the Crystallography Open Database"}, "ground_state": {"method": "r²SCAN+rVV10", "program": "dft", "energy_above_hull_meV_per_atom": 119, "magnetic_order": "none"}, "notes_on_the_results": {"notes": ["Every transition is moved up by 1.26 eV, which makes the least direct gap 3.73 eV, as in HSE06. That is also its band gap.", "The transition across r²SCAN+rVV10's least direct gap, at the zone-boundary point k = (0.5, 0, 0.5), is weak: its Kane energy 2|p|²/m is 0.03 eV, as a mean over polarisations. The first transition at that point whose mean Kane energy is 1 eV or more lies 2.05 eV higher.", "Some polarisation reaches 1 per μm at 3.73 eV, and at 4.28 eV all of them do, a spread of 0.55 eV. The first polarisation lies at 35° from c and the last at 50° from b, 60° apart. In between, the strongest absorption falls back to 0.14 per μm, at 4.10 eV.", "Up to 11 eV, the mean ε₂, smoothed by 0.1 eV, has 5 peaks, of which the lowest in energy and the most prominent are 1.2 at 4.7 eV, 1.7 at 5.9 eV, 3.8 at 6.6 eV and 4.2 at 7.1 eV."]}, "run_times": {"this_property": ["HSE06 single point with band energies (65 atoms, 24 k-points, bands at 5 k-points): 55 s on 32 vCPUs (Intel Xeon).", "r²SCAN+rVV10 single point with independent-particle optics (65 atoms, 36 k-points, 235 bands, k·p interpolation between the k-points): 45 s on 16 vCPUs (AMD EPYC).", "r²SCAN+rVV10 single point with independent-particle optics (65 atoms, 36 k-points, 1 k-point for the optics, 86 empty bands): 38 s on 16 vCPUs (AMD EPYC).", "Together these used 51 vCPU-minutes."]}}